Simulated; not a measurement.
{"formula": "Ba8RhPt2Zn", "space_group": "P2/m", "property": "magnetic ground state among collinear orders", "method": {"name": "r²SCAN", "program": "dft", "known_error": "On metals with no moment on V to Ni or in an f shell in our tests, it told rightly whether a magnet has a net moment or is an antiferromagnet in 4 of 7, gave moments to 7 of 18 that have no magnetic order, and made weak magnets' moments several times too large. Its competing phases and elements may have used any of our builds. Put on one zero, their energies agreed within 0.13 meV per atom in nine of ten, but about one magnetic run in fifty ended in another state."}, "notes": ["The moments are spins alone, and a site's is that within a sphere whose radius is about 0.4 of its atom's shortest bond.", "The values with spin–orbit coupling rest on a further run, with no atom moved and the spins started along c. All the others leave it out.", "The polarisation is averaged over about 0.1 eV."], "caution": "Some of these results are doubtful; see the notes after them.", "values": {"magnetic_order": "ferromagnetic", "kind_of_order_is_decided_in_this_method": false, "net_moment_μB_per_formula_unit": 0.26, "magnetisation_T": 0.006, "site_moments_μB": {"Zn": 0.12}, "spin_polarisation_at_fermi_level_percent": 20, "with_spin_orbit": {"net_spin_moment_μB_per_formula_unit": 0.06}, "without_it_on_the_same_k_points": {"net_spin_moment_μB_per_formula_unit": 0.08}, "list_of_orders": [{"order": "parallel spins", "energy_meV_per_magnetic_atom": 0}, {"order": "no moments", "energy_meV_per_magnetic_atom": 11.3}]}, "structure": {"cell": {"a": 7.532, "b": 9.474, "c": 7.581, "beta": 90.95}, "sites": [["Ba", "2m", 0.286, 0, 0.6975], ["Ba", "2n", 0.3067, 0.5, 0.6781], ["Ba", "4o", 0.21, 0.2302, 0.1943], ["Rh", "1a", 0, 0, 0], ["Pt", "2l", 0.5, 0.2451, 0.5], ["Zn", "1b", 0, 0.5, 0]], "relaxed_in": "r²SCAN", "starting_structure": "a calculated one from the Alexandria database"}, "ground_state": {"method": "r²SCAN", "program": "dft", "energy_above_hull_meV_per_atom": 71}, "notes_on_the_results": {"notes": ["By their coarse meshes of k-points, the list's energies can be several meV off.", "The magnetic order is undecided, since no order with opposed spins was tried. The values are for parallel spins. DFT often gives a metal weak moments that the real one lacks, so this one's may not be real.", "This is the lowest state found from two collinear starts. The list's distances and energies, per Zn, are from rougher runs with fewer k-points, on the structure relaxed from parallel spins. With the two compared states relaxed and with the full k-points, the best other state lies 13.9 meV per Zn higher."]}}